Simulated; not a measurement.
{"material": "amorphous Y₂O₃", "defect": "Sn in place of Y", "method": "These results are calculated by density functional theory, in the hybrid HSE06 unless a key names another functional. The film is modelled by 6 periodic cells, with no surface, which were chosen from 12 for a low energy and a wide gap. First the learned potential PET-MAD-S 1.6 quenched them from the melt at about 600 K/ps, with springs to keep hot anions from pairing. r²SCAN then aged each by keeping whichever of over 100 local disturbances lowered it, and r²SCAN+rVV10 relaxed it to zero stress. Plain r²SCAN then relaxed its atoms once more. Each site is a random Y atom of a cell. The film only relaxes about the defect, and isn't melted or annealed with it, so an impurity that was there during growth may be bonded otherwise. Our plane-wave PAW DFT code relaxed each charge at fixed volume and spin, first in r²SCAN (500 eV) from distorted starts and from the neighbouring charges' structures, and then in HSE06 (450 eV) from the best of those, at the k-point (¼, ¼, ¼), with Γ too for the band edges. Spin–orbit coupling and zero-point motion are left out. Charged cells have Kumagai and Oba's correction, and vertical levels that of Gake et al., both in our own code, with the film's dielectric constants from perturbation theory in r²SCAN, at Γ in one to three of its cells.", "known_error": "In our tests, mostly on vacancies, H and main-group guests in oxides and nitrides, a site's thermodynamic level in HSE06 moved by 0.05 eV in VASP at the same structures (root mean square), by 0.2 in a cell four times as large, and by 0.2 with 60% more starts, which moved a mean of six sites by 0.1. Most hardly moved, and a few by 1 eV or more. Those starts moved HSE06's vertical levels by 0.4 eV, and formation energies in both HSE06 and r²SCAN by 0.2, apart from two sites in Si₃N₄. Where we compared them, HSE06's gaps of such cells lay from about 1.5 eV under measured ones (SiO₂ and AlN) to about 1 over (Nb₂O₅), so whether a level near an edge is in a real film's gap isn't settled.", "check_against_measurements": "In HSE06, eleven vertical levels in amorphous oxides were 0.9 eV from measured absorption, photoemission and detrapping energies (root mean square), which misses our bar of 0.6, though an absorption also has the attraction that these leave out. The error in a change was 1.2 eV, against 2.1 for predicting none. HSE06's thermodynamic levels in two silicate glasses failed against redox potentials in melts: under 80% of pairs were in order, and changes were worse than predicting none. A melt compensates each charge and these cells don't, and the errors follow the defect's charge, by about 1 eV for each unit.", "definitions": "A level is the Fermi level at which two relaxed charges are equal in energy, whatever barrier lies between them. A vertical level keeps the atoms of its first charge, and has no attraction between electron and hole. Each method's edges are its own highest filled and lowest empty levels of the same cell with nothing added. They can be tail states, and they and the film's own traps can lie on the miscoordinated atoms that a fast quench leaves. U is the level at which a charge gains an electron less that at which it loses one. It is given only at sites where every carrier is on or beside the defect, and the spin on the Sn changes in both steps with no bond between anions made or broken, so its mean needn't be the difference of the mean levels. A carrier counts as spread if under about half of it lies in a sphere of 15 atoms' volume. So small a cell can't hold a shallow, hydrogen-like state. A state with no unpaired electron is spin-restricted. Each method has its own state of each charge, which is the lowest that it found, except that one with a spread carrier has to be 0.7 eV lower to count, and one with a carrier trapped elsewhere 0.5 eV. Charges that weren't tried can be lower, as the film itself can trap further carriers. A bond is any contact within 0.45 Å of the covalent radii's sum that no third atom bridges at over 80°. Formation energies have the Fermi level at the method's own valence edge, and exchange atoms with grey Sn and hcp Y. They leave out what the glass itself gained, where undoing the defect shows a gain. If the Sn held all the change, its formal valence would be the charge plus 3. An atom's spin or share is that in its Voronoi cell.", "charges_tried": ["+1", "0", "−1"], "site": "4 of 6", "place_angstrom": [2.44, 1.93, 1.51], "bonds_of_the_Y_that_was_there_in_r2scan": "O at 2.14, O at 2.26, O at 2.30, O at 2.37, O at 2.37, O at 2.40 Å", "the_host_cells_atoms_by_number_of_bonds_in_r2scan": {"O": {"3": 7, "4": 48, "5": 8}, "Y": {"5": 6, "6": 29, "7": 7}}, "structure_before_relaxing_made_from_the_r2scan_host": {"lattice_angstrom": [[11.594, -0.158, -0.03], [-0.158, 11.712, -0.091], [-0.03, -0.091, 11.628]], "positions_angstrom": {"O1": [4.39, 6.68, 3.9], "O2": [10.88, 5.79, 2.07], "O3": [1.93, 5.05, 7.48], "O4": [9.68, 0.1, 11.37], "O5": [0.72, 8.98, 9.62], "O6": [5.37, 1.79, 9.56], "O7": [0.29, 10.9, 3.52], "O8": [0.18, 8.76, 1.19], "O9": [7.73, 2.77, 11.01], "O10": [10.01, 2.57, 5.03], "O11": [1.14, 5.57, 4.32], "O12": [6.66, 1.87, 1.87], "O13": [0.48, 2.6, 2.66], "O14": [7.68, 0.02, 6.76], "O15": [8.54, 6.79, 9.41], "O16": [3.58, 3.66, 2.06], "O17": [2.38, 5.71, 10.26], "O18": [1.54, 11.53, 9.18], "O19": [6.56, 8.72, 9.88], "O20": [8.72, 8.84, 0.97], "O21": [1.76, 1.7, 5.58], "O22": [1.97, 10.77, 6.44], "O23": [4.76, 10.24, 6.23], "O24": [10.82, 11.15, 5.95], "O25": [6.28, 10.77, 0.53], "O26": [9.21, 3.2, 2.23], "O27": [9.63, 9.56, 9.36], "O28": [0.84, 0.33, 0.73], "O29": [6.23, 0.5, 4.26], "O30": [7.48, 0.05, 9.66], "O31": [5.68, 4.64, 11.5], "O32": [7.42, 6.74, 3.65], "O33": [5.56, 7.8, 0.81], "O34": [5.82, 6.02, 9.13], "O35": [4.19, 10.88, 9.27], "O36": [10.77, 8.25, 3.87], "O37": [3.43, 8.11, 9.63], "O38": [5.31, 9.52, 3.33], "O39": [3.22, 0.29, 3.03], "O40": [2.27, 8.83, 3.68], "O41": [8.28, 9.53, 3.79], "O42": [7.39, 3.72, 4.83], "O43": [11.19, 6.35, 10.61], "O44": [7.76, 6.03, 6.47], "O45": [10.81, 8.04, 6.69], "O46": [4.17, 4.03, 8.59], "O47": [10.67, 3.0, 10.52], "O48": [2.32, 2.97, 11.19], "O49": [10.62, 0.36, 8.65], "O50": [9.75, 0.49, 2.88], "O51": [7.94, 8.93, 6.53], "O52": [10.19, 5.5, 5.2], "O53": [8.29, 3.45, 8.44], "O54": [8.42, 5.64, 0.22], "O55": [2.51, 6.45, 1.53], "O56": [10.79, 5.18, 8.13], "O57": [5.07, 7.06, 6.66], "O58": [4.27, 4.22, 5.29], "O59": [1.73, 2.42, 8.47], "O60": [4.15, 0.89, 0.37], "O61": [2.11, 7.94, 6.68], "O62": [3.02, 9.3, 0.65], "O63": [4.23, 1.31, 7.05], "Y64": [3.68, 6.21, 8.37], "Y65": [5.33, 0.02, 2.38], "Y66": [9.11, 1.6, 9.6], "Y67": [3.55, 0.23, 5.35], "Y68": [3.92, 8.02, 2.21], "Y69": [0.77, 7.26, 2.89], "Y70": [1.0, 4.16, 9.49], "Y71": [9.22, 10.59, 7.34], "Y72": [4.72, 9.48, 10.86], "Y73": [3.13, 3.23, 6.86], "Y74": [3.54, 4.79, 0.21], "Y75": [6.14, 3.82, 9.36], "Y76": [6.92, 7.51, 7.88], "Y77": [3.85, 8.34, 5.41], "Y78": [7.03, 8.42, 2.4], "Y79": [6.1, 5.54, 5.08], "Y80": [0.47, 6.19, 6.41], "Y81": [2.49, 9.68, 8.36], "Y82": [11.37, 10.82, 10.29], "Y83": [10.52, 1.73, 1.11], "Y84": [9.99, 10.01, 2.58], "Y85": [6.73, 6.69, 10.93], "Y86": [9.45, 4.77, 9.9], "Y87": [1.67, 7.62, 11.09], "Y88": [0.85, 0.73, 7.45], "Y89": [3.23, 1.34, 9.87], "Y90": [10.04, 7.06, 0.66], "Y91": [11.47, 1.03, 4.34], "Y92": [8.06, 10.09, 10.83], "Y93": [10.78, 4.19, 3.5], "Y94": [8.01, 1.88, 3.8], "Y95": [0.48, 9.55, 5.36], "Y96": [1.67, 10.49, 1.93], "Y97": [6.29, 1.05, 11.37], "Y98": [8.94, 4.13, 6.38], "Y99": [6.71, 10.37, 5.14], "Y100": [7.39, 3.91, 1.21], "Y101": [3.11, 4.91, 3.69], "Y102": [10.52, 7.62, 8.84], "Y103": [9.03, 7.47, 5.1], "Y104": [5.82, 0.15, 8.03], "Sn105": [2.44, 1.93, 1.51]}}, "gap_in_hse06_ev": 5.15, "gap_in_r2scan_ev": 4.18, "levels": [{"charges": "+1/0", "above_valence_edge_in_hse06_ev": 3.73, "below_conduction_edge_in_hse06_ev": 1.42, "above_valence_edge_in_r2scan_ev": 3.03}, {"charges": "0/−1", "above_valence_edge_in_hse06_ev": 2.26, "below_conduction_edge_in_hse06_ev": 2.89, "above_valence_edge_in_r2scan_ev": 1.23}, {"charges": "+1/−1", "above_valence_edge_in_hse06_ev": 3.0, "below_conduction_edge_in_hse06_ev": 2.15, "above_valence_edge_in_r2scan_ev": 2.13}], "vertical_levels": [{"from_charge": "0", "to_charge": "+1", "above_valence_edge_in_hse06_ev": 1.72, "below_conduction_edge_in_hse06_ev": 3.43}, {"from_charge": "0", "to_charge": "−1", "above_valence_edge_in_hse06_ev": 4.12, "below_conduction_edge_in_hse06_ev": 1.03}, {"from_charge": "−1", "to_charge": "0", "above_valence_edge_in_hse06_ev": 0.64, "below_conduction_edge_in_hse06_ev": 4.52}], "u_by_charge_in_hse06_ev": {"0": -1.46}, "states_in_hse06": [{"charge": "+1", "unpaired_electrons": 0, "lowest_of_the_charges_tried_at_fermi_levels": "below 3.00 eV", "formation_energy_in_r2scan_ev": 3.54, "correction_included_in_hse06_ev": 0.06, "bonds_of_the_added_Sn": "O at 2.00, O at 2.12, O at 2.12, O at 2.14, O at 2.17, O at 2.20 Å", "unpaired_electrons_tried_in_either_method": [0], "starts": {"HSE06": 1, "r²SCAN": 9}, "largest_force_ev_per_angstrom": 0.041, "relaxed_positions_of_atoms_that_moved_over_0.15_angstrom": {"O13": [0.66, 2.52, 2.57], "O16": [3.45, 3.47, 2.1], "O28": [1.04, 0.43, 0.73], "O29": [6.43, 0.46, 4.18], "O46": [4.27, 4.08, 8.45], "O48": [2.23, 2.88, 11.32], "O60": [4.04, 0.96, 0.47], "Y89": [3.13, 1.26, 9.97]}}, {"charge": "0", "unpaired_electrons": 1, "carriers": "on or beside the defect", "formation_energy_in_r2scan_ev": 6.57, "bonds_of_the_added_Sn": "O at 2.02, O at 2.10, O at 2.14, O at 2.45 Å", "atoms_with_most_spin": [{"atom": "Sn105", "spin": 0.38}, {"atom": "O13", "spin": 0.14, "from_the_added_atom_angstrom": 2.4, "bonds": "Y at 2.28, Y at 2.31, Y at 2.31, Sn at 2.45 Å"}, {"atom": "O28", "spin": 0.11, "from_the_added_atom_angstrom": 2.6, "bonds": "Y at 2.21, Y at 2.28, Y at 2.42 Å"}], "other_minima": [{"uncorrected_energy_over_this_in_hse06_ev": 0.34, "unpaired_electrons": 1}], "unpaired_electrons_tried_in_either_method": [1], "starts": {"HSE06": 2, "r²SCAN": 13}, "largest_force_ev_per_angstrom": 0.027, "relaxed_positions_of_atoms_that_moved_over_0.15_angstrom": {"O29": [6.52, 0.43, 4.19], "O39": [3.39, 0.08, 3.17], "O46": [4.27, 4.11, 8.41], "O61": [2.24, 7.84, 6.81], "Y96": [1.73, 10.63, 1.9]}}, {"charge": "−1", "unpaired_electrons": 0, "carriers": "on or beside the defect", "lowest_of_the_charges_tried_at_fermi_levels": "above 3.00 eV", "formation_energy_in_r2scan_ev": 7.8, "correction_included_in_hse06_ev": 0.14, "bonds_of_the_added_Sn": "O at 2.09, O at 2.16, O at 2.18, Y at 3.69 Å", "unpaired_electrons_tried_in_either_method": [0, 2], "starts": {"HSE06": 1, "r²SCAN": 29}, "largest_force_ev_per_angstrom": 0.042, "relaxed_positions_of_atoms_that_moved_over_0.15_angstrom": {"O2": [10.65, 5.79, 2.07], "O3": [2.05, 5.01, 7.4], "O4": [9.68, 0.04, 11.69], "O6": [5.32, 1.99, 9.32], "O7": [0.11, 11.02, 3.46], "O9": [8.57, 2.93, 11.69], "O10": [9.85, 2.65, 5.52], "O12": [6.75, 1.73, 1.55], "O13": [-0.66, 2.57, 2.77], "O14": [7.65, 0.3, 6.55], "O15": [8.8, 6.69, 10.31], "O16": [4.77, 4.43, 1.92], "O17": [2.64, 5.7, 10.12], "O20": [8.6, 8.93, 1.12], "O25": [6.18, 10.94, 0.28], "O26": [8.26, 3.31, 3.17], "O28": [1.38, 0.27, 0.46], "O29": [6.01, 0.54, 4.26], "O30": [7.66, 0.18, 9.54], "O31": [5.95, 4.34, 11.06], "O32": [7.38, 6.43, 4.34], "O38": [5.38, 9.24, 3.43], "O39": [3.33, 0.02, 2.98], "O41": [8.2, 9.08, 3.9], "O42": [7.2, 3.74, 6.3], "O43": [11.35, 6.27, 10.76], "O44": [8.52, 6.53, 7.37], "O45": [11.05, 8.04, 6.73], "O46": [4.7, 4.51, 7.39], "O47": [11.05, 3.06, 10.2], "O48": [2.55, 3.01, 11.08], "O49": [10.72, 0.36, 8.82], "O50": [9.13, 0.25, 3.52], "O51": [7.91, 9.22, 6.64], "O52": [10.24, 5.56, 5.35], "O53": [8.5, 3.53, 8.94], "O54": [7.84, 6.07, 1.22], "O56": [11.02, 5.27, 8.18], "O57": [5.24, 7.21, 6.61], "O58": [4.2, 3.86, 4.8], "O59": [1.98, 2.4, 8.39], "O60": [4.21, 1.08, 0.35], "O61": [2.41, 7.82, 6.81], "O63": [4.31, 1.35, 6.83], "Y64": [3.72, 6.35, 8.18], "Y65": [5.38, 0.12, 2.24], "Y66": [9.43, 1.63, 9.99], "Y70": [1.15, 4.22, 9.35], "Y71": [9.1, 10.85, 7.53], "Y73": [3.13, 3.21, 6.59], "Y74": [3.85, 4.76, 0.02], "Y75": [6.26, 3.94, 8.72], "Y76": [6.88, 7.76, 7.96], "Y78": [7.05, 7.74, 2.64], "Y79": [5.76, 5.31, 5.45], "Y80": [0.64, 6.25, 6.34], "Y83": [9.14, 1.62, 1.78], "Y84": [9.78, 9.94, 2.75], "Y86": [9.65, 4.58, 10.52], "Y90": [9.91, 7.21, 0.64], "Y91": [11.18, 1.1, 4.45], "Y93": [10.19, 4.28, 3.58], "Y94": [7.73, 2.0, 5.0], "Y97": [6.27, 1.2, 11.12], "Y98": [9.27, 4.4, 6.97], "Y99": [6.77, 10.38, 4.97], "Y100": [6.9, 4.02, 1.53], "Y101": [3.15, 4.87, 3.33], "Y102": [10.44, 7.45, 8.85], "Y103": [9.09, 7.52, 5.39], "Y104": [5.78, 0.21, 7.88], "Sn105": [2.43, 1.9, 1.26]}}]}